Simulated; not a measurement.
{"formula": "Nb3Ir", "space_group": "Pm-3n", "property": "sound speeds, the Debye temperature, and rough estimates of the thermal conductivity", "method": {"name": "Christoffel's equation for sound, starting from the crystal as relaxed in MS2", "program": "VASP 6.6.1", "run_in": "MS2", "by_quantity": ["Debye temperature, longitudinal speed of sound, transverse speed of sound: MS2, from the elastic constants"], "in_general": "The elastic constants, from strained cells in the ground state's own method, give the speeds and the Debye temperature. Cahill's model gives the conductivity of a glass, and Slack's formula a rough one for the crystal, with no scattering calculated and the anharmonicity guessed from Poisson's ratio. In our test on 51 measured crystals, with r²SCAN's elastic constants, Slack's was typically off by a factor of 2.6, either way. The ground state's own program gives the stresses. Our own scripts fit the elastic constants to them, and apply the published formulas."}, "structure": {"cell": {"a": 5.125}, "sites": [["Nb", "6c", 0.25, 0, 0.5], ["Ir", "2a", 0, 0, 0]], "relaxed_in": "MS2", "starting_structure": "a measured one from the Crystallography Open Database"}, "values": {"longitudinal_sound_speed_of_a_polycrystal_in_km/s": 5.77, "shear_sound_speed_of_a_polycrystal_in_km/s": 3.09, "Debye_mean_of_the_sound_speeds_in_km/s": 3.42, "highest_sound_speed_in_any_direction_in_km/s": 6.3, "lowest_sound_speed_in_any_direction_in_km/s": 2.69, "acoustic_impedance_of_a_polycrystal_in_MRayl": 67.0, "Debye_temperature_from_the_elastic_constants_in_K": 397, "least_lattice_thermal_conductivity_at_300_K_by_Cahill's_model_in_W/(m_K)": 0.9, "lattice_thermal_conductivity_at_300_K_by_Slack's_formula_in_W/(m_K)": null}, "notes_on_the_results": {"notes": ["Sound, from the elastic constants by VASP's MS2: in a polycrystal 5.77 km/s lengthwise and 3.09 in shear, from a bulk modulus of 238 GPa, a shear modulus of 111 GPa and a density of 11.62 g/cm³. Its acoustic impedance is 67.0 MRayl.", "The three waves' speeds in km/s are 6.30, 2.69 and 2.69 along a. Over all directions they range from 2.69 to 6.30.", "Debye temperature: 397 K, from a mean speed of 3.42 km/s, which is over the single crystal's directions and weights the slowest waves most.", "Cahill's model gives 0.90 W/(m K) at 300 K for the conductivity that its lattice would have as a glass, which is roughly the least that it could have.", "In MS2 it is a metal, whose electrons carry and scatter heat, so Slack's estimate is left out."]}, "run_times": {"this_calculation": ["The learned potential PET-OMat, finite-difference Hessian to precondition DFT's relaxation, 2 runs (8 atoms): 8 to 9 s each on 4 vCPUs (AMD EPYC).", "VASP, MS2 relaxation in a fixed cell for the elastic constants, 2 runs (8 atoms, 13×13×13 k-mesh, 3 steps): 14 to 18 min each on 32 vCPUs (AMD EPYC).", "Together these used 17 vCPU-hours."]}}